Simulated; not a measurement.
{"material": "amorphous SiO₂/largely crystalline HfO₂ with an oxide layer of 50% Tb and 50% Tm", "family": "dipole layers between amorphous silica and largely crystalline hafnia", "design": {"dopant": "Tb", "codopant": "Tm", "share": 50}, "added_cations_1e14_per_cm2": {"Tb": 3.63, "Tm": 3.63}, "method": "Learned potentials made this structure. NEP89 quenched the two films, and PET-MAD relaxed them, and then, with every mass set to 25 u, melted the middle of the stack at 5000 K, held it at 3200 K for 4.5 ps, cooled it to 1400 K in 9 ps and then to 100 K, and relaxed it. r²SCAN in our DFT code at 500 eV (PAW, Γ point, dipole correction) then relaxed it for up to 12 steps, towards 0.12 eV/Å. Atoms tagged 0 stayed where the potentials put them, and those tagged 2 moved as one body. The undoped stacks' and crystalline oxides' values were calculated beforehand in our DFT code, with the same PAW files. A threshold shift is the vacuum step of a blank, which is the same stack with a layer of HfO₂, less this stack's. The learned potential is poor for open 4f shells, so it melted Y in place of Tb, and only the DFT relaxation tells the two apart. There Tb is trivalent, with its 4f electrons held in the core, so their levels are left out of the gap. The learned potential is poor for open 4f shells, so it melted Lu in place of Tm, and only the DFT relaxation tells the two apart. There Tm is trivalent, with its 4f electrons held in the core, so their levels are left out of the gap.", "check_against_measurements": "This method missed its check: for six elements, differences between mean shifts were 0.32 V off, where 0.25 was allowed and predicting no change gives 0.44. That supports a large change's direction, and not its size. The other quantities are unchecked. No measured shift was compared for Tb. No measured shift was compared for Tm.", "limits": "There is no silicon channel, gate metal or fixed charge, and the layer was put at the interface by hand. The potentials have no explicit long-range electrostatics. PET-MAD's energies favour large dipoles more than r²SCAN's do, so it probably exaggerates differences between layers. The slab's free faces can set its gap. The melt's height is fixed by an assumed volume for each oxide, which the added thickness mostly repeats.", "note": "This is one small glass. Its step scatters from glass to glass by 0.6 to 1.2 V, depending on the layer, so only the mean of many is a prediction. A state's shares are as our DFT code divides it among the atoms, and another division would give other shares.", "caution": "Some of these results are doubtful; see the notes after them.", "zero_of_the_shifts": "The blank only adds HfO₂ to HfO₂, which should shift nothing, yet its vacuum step lies 0.26 ± 0.05 V from that of the stack with no layer, for an unknown cause. So the zero of these shifts is unsure by about that much, and those from the blank were mostly more negative than the measured ones.", "threshold_shift_of_all_cells_V": {"mean": -0.295, "standard_error": 0.077, "cells": 128, "mean_from_the_stack_with_no_layer": -0.03}, "r2SCAN": {"vacuum_step_hafnia_less_silica_eV": -1.979, "slab_gap_eV": 3.507, "highest_filled_state_shares": {"Si": 0.01, "O": 0.95, "Hf": 0.01, "Tm": 0.01, "Tb": 0.02}, "lowest_empty_state_shares": {"Si": 0.0, "O": 0.39, "Hf": 0.61, "Tm": 0.0, "Tb": 0.0}, "threshold_shift_V": 0.363, "largest_force_left_eV_per_angstrom": 0.161, "dopants": {"Tb": {"effective_coordination_number": 5.94, "oxygen_bond_angstrom": 2.347, "share_of_its_oxygens_on_Si": 0.43, "share_of_its_oxygens_on_Hf": 0.52}, "Tm": {"effective_coordination_number": 5.08, "oxygen_bond_angstrom": 2.203, "share_of_its_oxygens_on_Si": 0.55, "share_of_its_oxygens_on_Hf": 0.4}}, "Si_O_Si_bridges": 43, "oxygens_on_one_Si": 11, "O_O_bonds": 0}, "structure_from_the_learned_potentials": {"cell_angstrom": [10.5, 10.5, 29.0], "elements": "Si O Si O O O O O O Si O O O O Si Si O Si O Si O O O O Si O Si Si O O Si O O Si Si Si O O O Si O Si O O O Si Si Si Si O O O O O O O O O O O Si Si O O Si O O Si O O O O Hf O O O O O O O O O O O Hf Hf Hf O Hf O O O O O Hf Hf O O Hf O Hf O O O Hf O O O O Hf Hf O O Hf O O O O Hf Hf O O Hf Hf O O Hf O O Hf O O O Hf Hf O O O Hf O Hf O Hf O Tm O O O O O O Tb O Tb Tm Tm Tb O Tm O O Tb O O", "tags": "11101010110010101110000110000110000010011010110111100110111000100001110011112122211211121222111221212222121122212221211121121112211112211221222211111111111111111111", "positions_angstrom": [[6.077, 8.392, 11.875], [1.989, 2.553, 10.471], [0.293, 6.529, 13.319], [9.895, 1.526, 6.266], [8.97, 0.316, 12.507], [2.95, 8.216, 5.544], [2.337, 10.199, 14.222], [3.954, 6.67, 8.969], [7.47, 7.578, 11.595], [3.151, 1.021, 13.924], [7.539, 0.433, 5.498], [5.524, 9.154, 5.469], [2.434, 2.244, 14.73], [8.316, 4.594, 7.91], [8.941, 0.881, 10.982], [4.426, 3.384, 8.792], [3.274, 4.0, 12.475], [6.985, 5.34, 8.674], [4.747, 0.838, 14.464], [0.412, 2.685, 6.809], [1.203, 8.597, 7.455], [1.874, 0.763, 8.433], [1.94, 2.366, 6.393], [6.378, 6.835, 8.262], [8.865, 0.771, 14.061], [10.326, 4.081, 6.244], [7.068, 9.426, 5.939], [8.041, 10.284, 8.539], [0.317, 2.795, 8.438], [5.381, 8.394, 10.321], [3.238, 2.756, 11.49], [9.375, 7.399, 7.49], [2.1, 6.208, 7.038], [9.219, 7.242, 5.872], [4.06, 9.236, 6.199], [2.875, 1.327, 7.244], [3.339, 1.364, 12.334], [3.12, 4.274, 8.464], [8.546, 5.795, 5.547], [8.216, 6.116, 11.726], [5.472, 7.733, 13.225], [1.636, 7.568, 6.266], [6.109, 10.013, 12.318], [5.764, 4.244, 8.439], [7.199, 5.356, 10.281], [6.015, 0.74, 13.362], [8.265, 1.59, 6.375], [5.089, 7.795, 8.815], [0.424, 6.701, 10.515], [4.548, 2.985, 10.395], [7.964, 10.317, 10.138], [0.289, 7.352, 5.339], [3.415, 0.221, 6.2], [9.552, 5.898, 10.762], [1.087, 6.985, 11.974], [9.588, 9.929, 8.203], [2.403, 3.328, 17.876], [7.246, 0.739, 14.49], [10.458, 0.896, 10.364], [7.849, 1.303, 7.953], [10.303, 8.498, 8.253], [2.657, 5.803, 8.513], [1.463, 5.902, 9.587], [7.112, 9.356, 7.571], [8.732, 4.411, 6.366], [4.313, 8.902, 7.75], [8.168, 8.371, 5.338], [1.011, 1.733, 9.468], [9.176, 6.574, 13.156], [0.063, 8.1, 9.785], [4.19, 2.051, 7.889], [7.878, 3.098, 5.873], [4.137, 9.925, 17.883], [9.063, 3.611, 18.538], [0.641, 5.79, 19.989], [0.22, 3.851, 16.298], [0.722, 4.176, 23.661], [5.874, 0.758, 17.72], [4.224, 4.176, 23.661], [0.723, 9.425, 23.662], [9.475, 1.767, 21.652], [9.38, 8.946, 18.132], [3.62, 6.47, 15.073], [7.723, 9.424, 23.661], [7.41, 9.638, 18.24], [4.126, 4.501, 17.991], [6.074, 6.98, 19.539], [4.225, 9.424, 23.662], [2.309, 7.005, 19.568], [5.974, 9.742, 21.842], [5.972, 1.769, 21.652], [9.475, 9.741, 21.841], [7.706, 5.784, 19.88], [8.002, 6.099, 15.766], [0.614, 4.5, 18.143], [2.473, 8.274, 23.232], [4.22, 6.984, 23.599], [4.222, 6.06, 19.926], [9.474, 3.025, 23.234], [0.637, 5.022, 13.814], [4.224, 5.609, 22.131], [7.726, 4.175, 23.662], [7.726, 6.983, 23.602], [4.225, 1.735, 23.609], [9.435, 7.238, 19.524], [2.473, 4.494, 21.843], [5.583, 8.784, 18.751], [1.069, 8.821, 16.692], [9.474, 4.489, 21.839], [5.974, 3.024, 23.235], [9.474, 8.274, 23.233], [10.152, 0.983, 17.801], [0.724, 6.983, 23.606], [4.225, 0.362, 22.136], [2.468, 7.02, 21.648], [5.893, 5.99, 17.723], [0.724, 1.734, 23.607], [7.711, 0.89, 19.754], [7.76, 4.898, 17.459], [0.849, 9.752, 18.403], [2.476, 1.772, 21.654], [7.288, 8.769, 16.497], [9.621, 1.946, 19.469], [2.474, 3.026, 23.236], [9.65, 10.321, 15.098], [0.648, 8.28, 19.807], [2.466, 2.003, 19.453], [5.975, 4.492, 21.844], [5.975, 7.018, 21.65], [5.823, 1.932, 19.503], [4.247, 0.644, 19.897], [0.763, 3.123, 19.712], [2.441, 0.653, 17.854], [7.725, 0.359, 22.134], [0.723, 5.611, 22.132], [0.8, 0.607, 20.054], [7.693, 8.312, 19.783], [7.724, 1.733, 23.604], [0.725, 0.362, 22.135], [4.179, 3.203, 19.641], [7.726, 5.609, 22.132], [9.477, 7.017, 21.65], [5.974, 8.274, 23.232], [2.475, 9.746, 21.845], [8.985, 4.468, 14.45], [4.455, 3.83, 16.137], [9.601, 6.117, 17.84], [7.642, 3.553, 15.955], [2.393, 5.801, 17.958], [6.045, 2.217, 12.785], [8.312, 2.326, 10.85], [5.684, 7.318, 15.378], [9.502, 2.255, 14.28], [2.771, 4.514, 14.498], [2.466, 8.338, 15.173], [6.714, 3.447, 11.294], [0.547, 1.71, 15.837], [7.682, 4.802, 12.628], [5.976, 2.342, 16.056], [4.307, 8.941, 16.22], [0.588, 7.525, 14.533], [9.457, 8.175, 15.96], [6.2, 3.396, 18.153], [2.84, 8.746, 18.812]]}, "structure_after_r2SCAN": {"cell_angstrom": [10.5, 10.5, 29.0], "elements": "Si O Si O O O O O O Si O O O O Si Si O Si O Si O O O O Si O Si Si O O Si O O Si Si Si O O O Si O Si O O O Si Si Si Si O O O O O O O O O O O Si Si O O Si O O Si O O O O Hf O O O O O O O O O O O Hf Hf Hf O Hf O O O O O Hf Hf O O Hf O Hf O O O Hf O O O O Hf Hf O O Hf O O O O Hf Hf O O Hf Hf O O Hf O O Hf O O O Hf Hf O O O Hf O Hf O Hf O Tm O O O O O O Tb O Tb Tm Tm Tb O Tm O O Tb O O", "tags": "11101010110010101110000110000110000010011010110111100110111000100001110011112122211211121222111221212222121122212221211121121112211112211221222211111111111111111111", "positions_angstrom": [[6.044, 8.335, 11.725], [1.964, 2.538, 10.456], [0.288, 6.132, 13.114], [9.895, 1.526, 6.266], [9.013, -0.082, 12.355], [2.95, 8.216, 5.544], [2.222, 10.055, 13.978], [3.954, 6.67, 8.969], [7.463, 7.539, 11.579], [3.183, 0.794, 13.682], [7.539, 0.433, 5.498], [5.524, 9.154, 5.469], [2.532, 2.009, 14.512], [8.316, 4.594, 7.91], [8.943, 0.761, 10.981], [4.426, 3.384, 8.792], [3.289, 3.866, 12.472], [6.99, 5.318, 8.67], [4.723, 0.472, 14.261], [0.412, 2.685, 6.809], [1.203, 8.597, 7.455], [1.874, 0.763, 8.433], [1.94, 2.366, 6.393], [6.383, 6.794, 8.202], [8.869, 0.295, 13.912], [10.326, 4.081, 6.244], [7.068, 9.426, 5.939], [8.041, 10.284, 8.539], [0.317, 2.795, 8.438], [5.426, 8.381, 10.192], [3.233, 2.68, 11.439], [9.375, 7.399, 7.49], [2.1, 6.208, 7.038], [9.219, 7.242, 5.872], [4.06, 9.236, 6.199], [2.875, 1.327, 7.244], [3.43, 1.205, 12.124], [3.12, 4.274, 8.464], [8.546, 5.795, 5.547], [8.225, 6.093, 11.705], [5.306, 7.676, 12.986], [1.636, 7.568, 6.266], [6.104, 9.962, 12.084], [5.764, 4.244, 8.439], [7.206, 5.309, 10.28], [6.042, 0.548, 13.242], [8.265, 1.59, 6.375], [5.101, 7.764, 8.732], [0.435, 6.707, 10.485], [4.557, 2.947, 10.38], [7.916, 10.293, 10.11], [0.289, 7.352, 5.339], [3.415, 0.221, 6.2], [9.565, 5.9, 10.746], [1.13, 6.918, 11.95], [9.588, 9.929, 8.203], [2.413, 2.98, 17.484], [7.261, 0.334, 14.34], [10.431, 0.884, 10.328], [7.849, 1.303, 7.953], [10.303, 8.498, 8.253], [2.657, 5.803, 8.513], [1.448, 5.892, 9.558], [7.112, 9.356, 7.571], [8.732, 4.411, 6.366], [4.313, 8.902, 7.75], [8.168, 8.371, 5.338], [0.994, 1.721, 9.452], [9.229, 6.631, 13.125], [0.068, 8.116, 9.792], [4.19, 2.051, 7.889], [7.878, 3.098, 5.873], [4.12, 9.578, 17.44], [9.114, 3.258, 18.107], [0.646, 5.404, 19.539], [0.364, 3.529, 15.803], [0.706, 3.785, 23.197], [5.85, 0.424, 17.281], [4.207, 3.785, 23.197], [0.707, 9.034, 23.197], [9.459, 1.376, 21.188], [9.395, 8.549, 17.698], [3.664, 6.131, 14.755], [7.707, 9.033, 23.196], [7.424, 9.28, 17.776], [4.136, 4.171, 17.66], [6.055, 6.668, 19.088], [4.208, 9.034, 23.197], [2.303, 6.642, 19.105], [5.958, 9.351, 21.377], [5.956, 1.378, 21.188], [9.458, 9.35, 21.376], [7.693, 5.422, 19.401], [7.986, 5.651, 15.456], [0.619, 4.12, 17.716], [2.456, 7.883, 22.768], [4.204, 6.593, 23.135], [4.207, 5.683, 19.476], [9.458, 2.634, 22.77], [0.433, 4.534, 13.156], [4.208, 5.218, 21.667], [7.71, 3.784, 23.198], [7.71, 6.592, 23.138], [4.209, 1.344, 23.144], [9.434, 6.872, 19.077], [2.457, 4.103, 21.379], [5.579, 8.475, 18.337], [1.146, 8.532, 16.218], [9.458, 4.098, 21.375], [5.958, 2.633, 22.771], [9.458, 7.883, 22.768], [10.119, 0.591, 17.381], [0.708, 6.592, 23.141], [4.209, -0.028, 21.672], [2.452, 6.629, 21.184], [5.864, 5.669, 17.322], [0.708, 1.343, 23.143], [7.705, 0.517, 19.316], [7.739, 4.535, 17.14], [0.839, 9.35, 17.954], [2.459, 1.381, 21.189], [7.284, 8.319, 16.113], [9.615, 1.564, 19.023], [2.458, 2.635, 22.772], [9.659, 9.768, 14.839], [0.651, 7.89, 19.369], [2.455, 1.625, 19.014], [5.959, 4.101, 21.379], [5.958, 6.627, 21.185], [5.802, 1.549, 19.065], [4.216, 0.263, 19.451], [0.756, 2.733, 19.283], [2.41, 0.31, 17.378], [7.709, -0.032, 21.67], [0.707, 5.22, 21.668], [0.788, 0.219, 19.601], [7.692, 7.949, 19.324], [7.708, 1.342, 23.139], [0.709, -0.029, 21.671], [4.16, 2.808, 19.256], [7.71, 5.218, 21.668], [9.461, 6.626, 21.186], [5.958, 7.884, 22.767], [2.459, 9.355, 21.38], [9.083, 3.923, 14.238], [4.463, 3.592, 15.812], [9.647, 5.768, 17.401], [7.7, 3.121, 15.707], [2.382, 5.449, 17.496], [6.106, 2.144, 13.005], [8.282, 2.202, 11.103], [5.696, 6.886, 15.043], [9.553, 1.753, 14.124], [2.488, 4.292, 14.468], [2.536, 7.987, 14.667], [6.666, 3.391, 11.366], [0.73, 1.111, 15.475], [7.721, 4.772, 12.598], [5.936, 2.086, 15.661], [4.283, 8.549, 15.824], [0.848, 6.617, 14.544], [9.459, 7.583, 15.569], [6.182, 3.086, 17.818], [2.844, 8.401, 18.409]]}, "notes_on_the_results": {"known_limit": "Where our DFT code holds a lanthanide's 4f shell in the core, it uses pslibrary's PAW files with an added f projector. That projector was set by agreement with VASP, so a repeat in VASP isn't wholly independent. "}, "run_times": ["melt and quench of 2 cells with the learned potential PET-MAD, 64 runs (164 atoms): 1,967 to 5,433 s each on 4 vCPUs (AMD EPYC, Intel Xeon).", "r²SCAN relaxation in our DFT code, 128 runs (164 atoms): 155 to 978 s each on 16 vCPUs (AMD EPYC, Intel Xeon).", "HSE06 single point in our DFT code, 4 runs (164 atoms): 608 to 1,750 s each on 16 vCPUs (AMD EPYC, Intel Xeon)."]}